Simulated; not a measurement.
{"formula": "Li2PaIrO6", "space_group": "R-3", "property": "band gap", "method": {"name": "HSE06, without phonons or spin–orbit coupling", "program": "The DFT code (and the DFT code for the ground state's spin–orbit coupling)", "known_error": "In our one test on a magnet of a 4d or 5d metal HSE06's gap was about 2 eV wider than the measured one, and in 44 magnetic insulators of 3d metals it missed by 0.7 eV on average."}, "notes": ["Whether the gap is direct is judged in the zone of the magnetic cell, which is twice as large as the crystal's primitive cell and folds its bands.", "Spin–orbit coupling, which is left out, may change this gap.", "An atomic sphere holds only a third to three quarters of a 4d or 5d ion's spin.", "The remaining notes are on the crystal's structure and ground state.", "Few compounds of Pa have been made, so a missing competing phase is likelier than usual.", "The magnetic orders were compared without spin–orbit coupling, which is strong on Ir, and can change which is lowest.", "r²SCAN can choose the wrong magnetic order, or give one to a crystal that really has none."], "caution": "Some of these results are doubtful; see the notes after them.", "structure": {"cell": {"a": 5.147, "c": 15.099}, "sites": [["Li", "6c", 0, 0, 0.2031], ["Pa", "3a", 0, 0, 0], ["Ir", "3b", 0, 0, 0.5], ["O", "18f", 0.0078, 0.3692, 0.2407]], "relaxed_in": "r²SCAN", "starting_structure": "a calculated one from the Alexandria database"}, "values": {"band_gap_eV": 1.39, "gap_type": "indirect", "least_direct_gap_eV": 1.46, "band_gap_with_spin_orbit_eV": null, "sizes_of_the_largest_moments_within_atomic_spheres_μB": {"Ir": 0.89, "O": 0.18}}, "ground_state": {"method": "r²SCAN", "program": "The DFT code, and the DFT code for spin–orbit coupling, in r²SCAN's locally collinear form", "energy_above_hull_meV_per_atom": 71, "band_gap_eV": 0.22, "band_gap_with_spin_orbit_eV": 0.27, "magnetic_order": "antiferromagnetic"}, "notes_on_the_results": {"notes": ["HSE06 can hold up moments and open a false gap in a compound of a 4d or 5d metal that is really a metal, as many ruthenates and molybdates are.", "HSE06 with spin–orbit coupling isn't set up here for magnets. The change that the coupling makes in r²SCAN would leave a gap of 1.42 eV, but what it does to this partly filled shell there needn't hold in HSE06.", "The remaining notes are on the crystal's structure and ground state.", "In its magnetic order, a distortion strains the crystal by up to 0.7% and shifts atoms by up to 0.05 Å, which is averaged out in the structure that is given.", "The two runs' gaps are 0.27 eV with the coupling and 0.24 eV without it. The gap with the coupling is given as it stands, so its difference from the ground state's own gap includes the change of PAW data. The spins' common axis was held where it started, and another may be lower in energy.", "With spin–orbit coupling, Ir's spin density can point many ways within each atom, and r²SCAN has no unique form for that. The run with it takes the locally collinear form, which follows the spin's direction at each point. The gap and Ir's spin can depend strongly on that choice, and on the code. The projected form, which is the DFT code's default and takes only the spin along one axis, tends to give narrower gaps, and the multicollinear form wider ones. None is known to be the most accurate."]}, "run_times": {"this_property": ["HSE06 single point with band energies, 2 runs (20 atoms, 32 k-points, spin-polarised): 3.8 min (bands at 4 k-points) and 5.5 min (bands at 7 k-points) on 16 vCPUs (Intel Xeon)."]}}